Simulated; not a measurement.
{"formula": "SrAlB3O7", "space_group": "Cmme", "property": "band gap", "method": {"name": "HSE06, without phonons or spin–orbit coupling, but for the values that name the coupling", "program": "dft"}, "values": {"band_gap_eV": 7.43, "gap_type": "direct", "valence_top_at": "Γ", "conduction_bottom_at": "Γ", "least_direct_gap_eV": 7.43, "band_gap_with_spin_orbit_eV": 7.43}, "structure": {"cell": {"a": 8.089, "b": 11.849, "c": 4.41}, "sites": [["Sr", "4e", 0.25, 0.25, 0], ["Al", "4c", 0, 0, 0], ["B", "4b", 0.25, 0, 0.5], ["B", "8m", 0, 0.1353, 0.4629], ["O", "4g", 0, 0.25, 0.3462], ["O", "8m", 0, 0.1282, 0.7779], ["O", "16o", 0.145, 0.072, 0.304]], "relaxed_in": "r²SCAN", "starting_structure": "a guess, made by putting other elements into another crystal's structure, and relaxing or resizing it with learned potentials"}, "ground_state": {"method": "r²SCAN", "program": "dft", "energy_above_hull_meV_per_atom": 0, "band_gap_eV": 6.2, "magnetic_order": "none"}, "notes_on_the_results": {"notes": ["Spin–orbit coupling doesn't change the gap in r²SCAN on this structure, and so is taken not to change HSE06's."], "on_the_method": {"known_error": "In our tests on 19 crystals other than halides to which it gave over 6 eV, HSE06 missed the measured gap, mostly an edge of absorption, by 0.65 eV on average, and was usually too narrow."}}, "run_times": {"this_property": ["HSE06 single point with band energies (24 atoms, 45 k-points, bands at 7 k-points): 18 s on 16 vCPUs (AMD EPYC).", "r²SCAN+SOC single point with band energies (24 atoms, 54 k-points, with a search for the band edges over many further k-points): 52 s on 16 vCPUs (Intel Xeon).", "Together these used 19 vCPU-minutes.", "Of these, the runs added for a study of the band edges with spin–orbit coupling (methods run: r²SCAN+SOC) used 14 vCPU-minutes.", "A calculation may also rest on runs that weren't added for it."]}}